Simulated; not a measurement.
{"formula": "Ba2ZnIn4Ga3", "space_group": "P-4m2", "property": "orbital make-up of the electronic states", "method": {"name": "r²SCAN, with Löwdin's projections of the states", "program": "our DFT code", "known_error": "In our tests on 61 crystals, our DFT code and VASP agreed within 0.05 eV on a centre and 1 point on a share nine times in ten, but another choice of orbitals often changes a share by 10 to 60% of itself, and typically moves a centre by 0.1 eV, or by 0.3 for an early metal's d and 0.7 for a metal's p."}, "notes": ["Our DFT code projects the states on free atoms' orbitals, made orthogonal by Löwdin's method, and our own script averages over energy, so counts and shares are approximate.", "A shell's centre is the mean energy of the middle 80% of its filled states, over all its element's atoms, and its marks are the means around their 10% and 90% points. Its count includes its share of the bonds, so a formally empty shell has one too.", "In our tests against measurement (in arXiv:1505.05245 and arXiv:2007.11150), r²SCAN put the d states of Zn and Cd 1.6 to 3.2 eV too high.", "Energies are from the Fermi level, and states are counted down to −17 eV. A shell may have gaps between its marks, so its centre is a mean and needn't be a level. Weight in a distant band can pull a mark far out, and the centre too.", "Densities of states are of both spins, and are converged to about 5%, except beside narrow peaks and in dips. Those at the Fermi level are averaged over about 0.1 eV, so beside a steep edge they take in its tail.", "The rest of the states lies in shells that aren't named, such as most elements' outer s, or in no orbital, as between the atoms. Most metals' empty p shells aren't projected on, so their neighbours' counts and shares take in part of that weight.", "The empty d shell of Ba is projected on for the shares, and not for the counts.", "The d shell of Ba is wide enough to take in part of the neighbours' states, so its weight at the Fermi level can be too high.", "These states are calculated without spin–orbit coupling, which would split Ba 5p and In 5p."], "values": {"filled_shells": {"Ba 5p": {"electrons_per_atom": 5.9, "centre_eV": -13.86, "lower_mark_eV": -14.0, "upper_mark_eV": -13.3}, "Zn 3d": {"electrons_per_atom": 10.0, "centre_eV": -7.37, "lower_mark_eV": -7.6, "upper_mark_eV": -7.2}, "In 5s": {"electrons_per_atom": 1.2, "centre_eV": -5.66, "lower_mark_eV": -8.7, "upper_mark_eV": -2.0}, "In 5p": {"electrons_per_atom": 2.3, "centre_eV": -2.88, "lower_mark_eV": -8.1, "upper_mark_eV": -0.5}, "Ga 4s": {"electrons_per_atom": 1.2, "centre_eV": -6.32, "lower_mark_eV": -8.8, "upper_mark_eV": -2.6}, "Ga 4p": {"electrons_per_atom": 2.4, "centre_eV": -2.8, "lower_mark_eV": -7.5, "upper_mark_eV": -0.6}}, "states_at_the_fermi_level_per_eV_per_atom": 0.29, "mean_states_per_eV_per_atom_in_ranges_from_the_fermi_level": {"−1.5 to 0 eV": 0.45, "−0.3 to 0 eV": 0.35, "0 to 0.3 eV": 0.26, "0 to 1.5 eV": 0.34}, "shares_at_the_fermi_level_percent": {"In 5p": 37, "Ga 4p": 26, "Ba 5d": 20, "In 5s": 7, "Ga 4s": 3, "the rest": 8}, "states_at_the_fermi_level_per_eV_per_atom_of_its_element": {"Ba 5d": 0.29, "Zn 3d": 0.007, "In 5s": 0.049, "In 5p": 0.27, "Ga 4s": 0.026, "Ga 4p": 0.25}}, "structure": {"cell": {"a": 4.769, "c": 11.444}, "sites": [["Ba", "2g", 0, 0.5, 0.2436], ["Zn", "1a", 0, 0, 0], ["In", "1c", 0.5, 0.5, 0.5], ["In", "1d", 0, 0, 0.5], ["In", "2g", 0, 0.5, 0.8751], ["Ga", "1b", 0.5, 0.5, 0], ["Ga", "2g", 0, 0.5, 0.6365]], "relaxed_in": "r²SCAN", "starting_structure": "a calculated one from the Alexandria database"}, "ground_state": {"method": "r²SCAN", "program": "our DFT code", "energy_above_hull_meV_per_atom": 25, "magnetic_order": "none"}, "notes_on_the_results": {"notes": ["Within 1.5 eV of the Fermi level the density of states, per eV and atom and averaged over about 0.1 eV, is highest (0.58) at the lower end of that range. Within 1.5 eV of the Fermi level it is lowest (0.20) at +0.40 eV."]}, "run_times": {"this_property": ["Our DFT code, r²SCAN single point with density of states, 2 runs (10 atoms, 192 k-points, 1,176-point k-mesh for the density of states): 45 to 50 s each on 16 vCPUs (AMD EPYC).", "Of these, the runs added for the analysis of the shells (methods run: r²SCAN) used 13 vCPU-minutes.", "Of these, the runs added for the analysis of the Fermi level (methods run: r²SCAN) used 12 vCPU-minutes.", "A calculation may also rest on runs that weren't added for it."]}}